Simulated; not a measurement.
{"formula": "FePO4", "space_group": "Cmcm", "property": "vacancy", "of": {"defect": "Fe vacancy", "charge": 0}, "method": {"name": "r²SCAN+U (U = 2.5 eV on Fe) supercell, relaxed in a fixed cell", "program": "dft", "known_error": ""}, "notes": ["It is in an antiferromagnetic supercell of 96 atoms that repeats every 10.5 Å.", "With a U, the energy of elemental Fe has a shift that is fitted to measured formation enthalpies.", "In the compound the chemical potential of Fe is at most its element's, and wherever it is lower, the vacancy costs less by as much.", "Only the neutral defect was calculated, though in a crystal with a gap a charged one may cost less.", "The remaining notes are on the crystal's structure and ground state.", "In our tests on oxides, the gap in r²SCAN with a U missed measured ones by 0.5 eV on average, and was about as often too wide as too narrow.", "r²SCAN+U can choose the wrong magnetic order, or give one to a crystal that really has none."], "caution": "The crystal's structure or ground state is in some doubt; see the notes after the results.", "structure": {"cell": {"a": 5.233, "b": 7.805, "c": 6.363}, "sites": [["Fe", "4a", 0, 0, 0], ["P", "4c", 0, 0.3491, 0.25], ["O", "8f", 0, 0.2423, 0.0511], ["O", "8g", 0.2432, 0.4659, 0.25]], "relaxed_in": "r²SCAN+U (U = 2.5 eV on Fe)", "starting_structure": "a calculated one from the Materials Project"}, "values": {"formation_energy_with_its_atom_put_in_its_element_eV": 8.58, "element_as": "Fe's fitted energy", "change_of_net_moment_muB": null}, "ground_state": {"method": "r²SCAN+U", "program": "dft", "energy_above_hull_meV_per_atom": 0, "magnetic_order": "antiferromagnetic"}, "notes_on_the_results": {"notes": ["Relaxing moves the nearest atoms: 6 O by 0.18 Å outwards on average.", "It has a net moment of 4.22 μB. This cell's electrons don't divide between the spins in whole numbers, as a lone defect's would, so its moment is unsure. The crystal's gap in r²SCAN+U is 2.32 eV, and the vacancy leaves 2.0 empty states in it, about 0.9 eV above the valence band, and 1.0 holes in the valence band or near it. Electrons or holes crowd the band of so small a cell, and an estimate of that, 0.04 eV, has been taken off the energy.", "If Fe's charge in the crystal is +3, as was assumed, its vacancy leaves three holes. A U can hold them on single atoms, so relaxations were started with them on chosen atoms, and with none chosen. In the lowest, no single atom with a U takes up much of them. Of the three starts, two ended in that state. The start on 1 Fe at 3.2 Å and 2 Fe at 4.7 Å ended with them on no single atom with a U, 0.29 eV higher. No start put a lone hole on a single anion. Other placements may be lower.", "A learned potential (PET-OMat) gave DFT its first guess, and found no other low minimum by pushing the atoms around this vacancy. Four further starting structures for DFT had a new bond between two of the vacancy's anions, or one anion moved into the empty site. Those gave no clearly lower form. Also relaxed: the same site from a starting structure with an anion in the empty site, 1.72 eV higher (its largest move is O's 0.87 Å, its shortest new contact is O–O at 1.32 Å and its highest filled level lies about 0.5 eV above the valence band).", "The remaining notes are on the crystal's structure and ground state.", "In rougher runs, whose k-points may differ, another magnetic order lies only 2.6 meV per Fe above the one that is given, and has a gap in r²SCAN+U that is about 0.3 eV narrower."]}, "run_times": {"this_property": ["The learned potential PET-OMat, relaxations of a supercell with a vacancy (95 atoms, 1 defect position): 85 s on 16 vCPUs (AMD EPYC).", "r²SCAN+U relaxation in a fixed cell, 16 runs (8 k-points, spin-polarised): from 54 s (95 atoms, 8 steps) to 5.1 min (95 atoms, 17 steps) on 16 vCPUs (AMD EPYC), summing to 52 min.", "r²SCAN+U single point, 2 runs (12 atoms, spin-polarised): 12 s (64 k-points) and 16 s (128 k-points) on 4 vCPUs (AMD EPYC).", "r²SCAN+U single point (95 atoms, 16 k-points, spin-polarised): 1.7 min on 16 vCPUs (AMD EPYC).", "Together these used 15 vCPU-hours.", "Its runs, timed or not, include those on the perfect crystal, but not any shared ones behind its element's energy."]}}